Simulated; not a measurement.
{"title": "Diffusion of Na through TaC, by Ta vacancies", "series": ["Guests in TaC, on the Ta site", "Na in conducting carbides, on a metal's site"], "method": "Plane-wave PAW DFT in our DFT code, in a neutral periodic cell of the ideal crystal, of fixed size, at 0 K, with no zero-point energy or spin–orbit coupling. The learned potential PET-OMat-S 1.0 proposed starting structures, and gives none of the values. r²SCAN relaxed them with quicker settings: a 2×2×2 k-mesh, a smearing of 0.2 eV, coarser grids, larger cores for a host's late metals, and plane waves that fade out around 390 eV. r²SCAN's energies are single points at those structures, on a 5×5×5 mesh (interpolated from a coarser one) with that cutoff at 390 eV and a search for lower electronic and magnetic states, and are extrapolated from a smearing of 0.1 eV to none. PBEsol, RPBE and optB86b-vdW gave single points on the coarse mesh, with spin only where r²SCAN has moments and with those structures stretched to each one's own lattice, and take r²SCAN's correction for the mesh. Tantalum has 13 valence electrons.", "search": "The potential found 17 forms and tried 106 paths between them. r²SCAN then made 24 relaxations, screened the saddles that could matter by single points, and made 12 climbing-image elastic bands, from bent starts. No saddle's vibrations were calculated. The search allows one vacancy, within 5.7 Å of the guest, and at most one host atom on a wrong site, so it leaves out clusters of vacancies. This is diffusion through the perfect lattice, while in a real film grain boundaries are often much faster.", "definitions": "The migration barrier is the highest saddle of the lowest path found on which the guest can travel without end, over the defect's lowest form. The pair has to travel as a whole, so the vacancy must also get round the guest, or leave it and come back. A binding energy is positive where the two attract. The activation energies are the highest saddle over the lone guest on its site, with and without the cost of making the vacancy, and hold at low temperature while few guests are paired. But where a vacancy costs less than the binding energy, most guests on these sites are paired in equilibrium, so the one with equilibrium vacancies counts from the pair, and equals the migration barrier. Clusters aren't allowed for. A guest that prefers another sort of site has to pay that difference too. A removed host atom goes to a reservoir at either of two limits. Each is where the host meets that pure element (body-centred cubic Ta; diamond) or, if that comes first, where the other element's vacancies cost nothing. Each method has its own limits, which are named as in r²SCAN. These are outer bounds, which ignore antisites, the host's other compounds and any that the guest would form. A relaxation volume is by how much the defect would swell a free crystal, and directions are on the conventional cell's three axes.", "known_errors": "Against measurements, the main method's activation energies with equilibrium vacancies, taken at a pure element's chemical potential or midway between the two and not at these records' narrower limits, were 51% off on average (2.25 eV, and at worst 101% too high, for Mo in MoSi₂) for 10 cases in TiC, ZrC, NbC, NiAl, MoSi₂, TiSi₂, CoSi₂ and TiN, and 9 were too high. That misses our mark for the values. The other functionals erred alike. The cell's size and the search's limits explain a part. The rest, which wasn't tested, is probably that real samples are off stoichiometry, and diffuse by clusters of defects or along boundaries. So diffusion in a real film may be many decades faster. The barrier wasn't checked apart from the other terms. In tests, a final mesh 1.6 times as dense moved 9 barriers by 0.01 eV on average (0.4% of their size, and 0.03 eV at most), and 21 vacancies' formation energies by 0.03 eV on average (1.4% of their size, and 0.13 eV at most). Cells of twice the size moved 14 barriers by 0.09 eV on average (3.0% of their size, and 0.39 eV at most), and 12 vacancies' formation energies by 0.07 eV on average (2.3% of their size, and 0.29 eV at most). VASP in our DFT code's place moved 7 barriers by 0.01 eV on average (0.3% of their size, and 0.02 eV at most), and 4 vacancies' formation energies by 0.01 eV on average (0.3% of their size, and 0.02 eV at most). The search can miss a lower path or form. Of 53 routes that a test searched again, twice as hard and with other potentials, 4 ended with a saddle or a resting form over 0.1 eV lower, and 2 with one that much higher, by up to 23% of the barrier. Binding energies are less sure in proportion. The denser mesh moved 7 of them by 0.03 eV on average (9% of their size, and 0.06 eV at most), and the larger cells moved 10 by 0.04 eV (10%, and 0.14 eV at most).", "host": {"name": "TaC", "structure": "rock salt", "space_group": "Fm-3m (225)", "r²SCAN lattice constants, Å": [4.462, 4.462, 4.462], "r²SCAN bulk modulus, GPa": 336, "supercell": "128 sites, at least 12.62 Å from their images", "formation energy, eV per atom": {"r²SCAN": -0.74, "PBEsol": -0.68, "RPBE": -0.65, "optB86b-vdW": -0.7}, "r²SCAN mean Bader charges, e": {"Ta": 2.01, "C": -2.01}, "r²SCAN chemical potentials, in eV from the pure elements'": {"Ta-rich (where C vacancies cost nothing)": {"Ta": -0.85, "C": -0.63}, "C-rich": {"Ta": -1.48, "C": 0.0}}}, "values": {"migration barrier, eV": {"r²SCAN": 5.26, "PBEsol": 5.51, "RPBE": 5.14, "optB86b-vdW": 5.34}, "vacancy's formation energy, eV": {"against pure Ta": {"r²SCAN": 3.47, "PBEsol": 4.17, "RPBE": 3.37, "optB86b-vdW": 3.87}, "Ta-rich (where C vacancies cost nothing)": {"r²SCAN": 2.62, "PBEsol": 3.23, "RPBE": 2.48, "optB86b-vdW": 3.07}, "C-rich": {"r²SCAN": 1.99, "PBEsol": 2.81, "RPBE": 2.07, "optB86b-vdW": 2.47}}, "activation energy with equilibrium vacancies, eV": {"Ta-rich (where C vacancies cost nothing)": {"r²SCAN": 8.07, "PBEsol": 8.92, "RPBE": 7.8, "optB86b-vdW": 8.58}, "C-rich": {"r²SCAN": 7.44, "PBEsol": 8.49, "RPBE": 7.39, "optB86b-vdW": 7.99}}, "binding energy of the lowest pair, eV": {"r²SCAN": -0.18, "PBEsol": -0.18, "RPBE": -0.18, "optB86b-vdW": -0.18}, "activation energy at a fixed concentration of vacancies, eV": {"r²SCAN": 5.45, "PBEsol": 5.69, "RPBE": 5.32, "optB86b-vdW": 5.51}, "r²SCAN binding energy of a pair 5.46 Å apart, eV": -0.18, "the path's highest hop that moves the guest": {"in which": "the guest moves 3.02 Å", "its top over the lowest pair, eV": {"r²SCAN": 3.21, "PBEsol": 3.21, "RPBE": 3.0, "optB86b-vdW": 3.19}}, "directions": "That barrier is for travel in all three dimensions.", "agreement": "r²SCAN, PBEsol, RPBE and optB86b-vdW put the migration barrier from 5.14 to 5.51 eV, a spread of 7% of r²SCAN's value."}, "rates": {"about": "Each is log₁₀ of a rate in s⁻¹, as ν exp(−E/kT) with that functional's energy. ν is 3.7 THz, the frequency in a sine-shaped well of the limiting hop's r²SCAN height, length and mass. That leaves out the entropy and the number of equivalent hops, which can add two or more decades, and an error of 0.1 eV is 0.75 decades at 400 °C.", "one pair's passages over the highest saddle": {"100 °C": {"r²SCAN": -58.5, "PBEsol": -61.9, "RPBE": -56.8, "optB86b-vdW": -59.5}, "400 °C": {"r²SCAN": -26.8, "PBEsol": -28.7, "RPBE": -25.9, "optB86b-vdW": -27.4}, "800 °C": {"r²SCAN": -12.2, "PBEsol": -13.3, "RPBE": -11.6, "optB86b-vdW": -12.5}}}, "the lowest form, in r²SCAN": {"form": "The guest is on a site of Ta, 0.01 Å from its centre. Empty site: Ta (5.5 Å from the guest).", "guest's nearest atoms' distances, Å": {"C": [2.3, 2.31, 2.31, 2.31, 2.32, 2.32]}, "guest's Bader charge, e": 0.8, "guest's Bader volume, Å³": 5.9, "guest's moment, μB": 0.0, "relaxation volume, Å³": -0.7, "atoms around the guest (x y z from it, Å)": "C 0.00 0.00 2.30; C 0.00 2.31 0.00; C 2.31 0.00 0.00; C -0.01 -0.01 -2.31; C -2.32 0.00 -0.01; C 0.00 -2.32 -0.01; Ta -2.20 0.00 2.21; Ta 0.01 2.20 -2.21; Ta 0.00 -2.20 2.21; Ta 2.20 0.01 -2.21; Ta -2.21 2.20 -0.01; Ta 2.20 -2.21 -0.01; Ta 2.21 2.21 -0.05; Ta -0.01 -2.20 -2.22; Ta -2.20 -0.01 -2.22; Ta -2.21 -2.21 -0.01; Ta 2.20 0.05 2.25; Ta 0.05 2.20 2.26"}, "the highest saddle, in r²SCAN": {"on a hop in which": "an atom of Ta moves 2.99 Å", "that atom's nearest atoms' distances, Å": {"C": [1.97, 1.98, 2.18, 2.18], "Na": [2.46]}, "guest's nearest atoms' distances, Å": {"C": [2.2, 2.22, 2.22, 2.38, 2.38, 2.55], "Ta": [2.46]}, "guest's Bader charge, e": 0.78, "guest's Bader volume, Å³": 5.8, "guest's moment, μB": 0.0, "relaxation volume, Å³": 6.1, "atoms around the guest (x y z from it, Å)": "C 0.13 0.13 -2.19; C -2.22 0.12 0.15; C 0.12 -2.22 0.15; C 0.24 2.36 0.22; C 2.36 0.24 0.22; Ta 1.19 1.19 1.80; C -0.09 -0.09 2.55; Ta -2.09 -2.09 0.14; Ta -2.11 0.13 -2.08; Ta 0.13 -2.11 -2.08; Ta -2.07 2.32 0.23; Ta 2.32 -2.07 0.23; Ta 2.34 0.13 -2.08; Ta 0.13 2.34 -2.08; Ta 0.16 -2.14 2.37; Ta -2.14 0.16 2.37"}, "path": {"about": "Energies here are r²SCAN's with the quicker settings, over form A, which is the lowest with the final ones. These hops can be repeated without end, and each round advances the guest by 1.58 Å along [1 0 1] on average.", "forms": {"A": {"energy, eV": 0.0, "form": "The guest is on a site of Ta, 0.01 Å from its centre. Empty site: Ta (5.5 Å from the guest)."}, "B": {"energy, eV": 0.64, "form": "The guest is on a site of Ta, 0.07 Å from its centre. Empty site: Ta (3.1 Å from the guest)."}}, "hops": [{"from": "B", "to": "B", "in which": "an atom of Ta moves 2.99 Å", "top, eV": 5.13}, {"from": "B", "to": "B", "in which": "the guest moves 3.02 Å", "top, eV": 3.14}]}, "run_times": ["r²SCAN relaxation of the perfect supercell, in our DFT code (128 atoms): 65 s on 16 vCPUs (AMD EPYC).", "r²SCAN single points at the full cutoff, on the fine mesh with a search for lower electronic states, and on the coarse mesh, in our DFT code, 6 runs (127 to 128 atoms): 555 to 961 s each on 16 vCPUs (AMD EPYC, Intel Xeon).", "single points in PBEsol, RPBE, optB86b-vdW, in our DFT code, 4 runs (127 to 128 atoms): 100 to 1,297 s each on 8 vCPUs (AMD EPYC, Intel Xeon).", "relaxations of a reference crystal or molecule in each functional, in our DFT code, 8 runs (1 to 8 atoms): 4 to 18 s each on 8 vCPUs (AMD EPYC).", "a search for forms and paths with the learned potential PET-OMat-S 1.0, which only proposes structures (127 atoms): 1,672 s on 8 vCPUs (AMD EPYC).", "a stretch of the search for the lowest path, which is many r²SCAN relaxations and elastic bands, in our DFT code, 3 runs (127 atoms): 2,413 to 3,263 s each on 16 vCPUs (AMD EPYC, Intel Xeon).", "a search for single sites' forms with the learned potential PET-OMat-S 1.0, which only proposes structures, 2 runs (127 to 128 atoms): 78 to 352 s each on 4 vCPUs (AMD EPYC, Intel Xeon).", "r²SCAN relaxations of one site, in our DFT code, 2 runs (127 to 128 atoms): 259 to 320 s each on 8 vCPUs (AMD EPYC, Intel Xeon)."]}